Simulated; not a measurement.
{"material": "amorphous Hf₇₂Si₂₈ oxynitride with 18% N", "family": "amorphous high-κ oxides", "design": {"base": "Hf", "second": "Si", "second_percent": 28, "third": null, "third_percent": 0, "fourth": null, "fourth_percent": 0, "nitrogen": 18}, "nominal_atomic_percent": {"Hf": 25.4, "N": 11.65, "O": 53.07, "Si": 9.88}, "method": "One cell of this glass, which learned potentials quenched from the melt and DFT then relaxed. One cell's values scatter about the glass's. Springs kept the hot anions from pairing. So fast a quench leaves more disorder than a real glass has, and the composition may really crystallise or unmix. VASP then calculated the cells in r²SCAN+rVV10 at one k-point, without spin. A cell counts as relaxed if no force is over 0.15 eV/Å. A learned potential proposes how the ions follow a strain or a field, and directions in which it slides are pinned. That can leave one cell's modulus a fifth too high. The moduli are Voigt's averages, an upper bound. Neighbours are counted within 1.32 times the cation's usual distance to its three nearest anions, and their means are over the cations. The mean bond length averages each kind of bond's median. The formation energy is from the elements' crystals and molecules, whose runs had their own cutoff and k-meshes, with no correction. The electrons' responses are plain r²SCAN's. The spectrum is of independent electrons on a finer mesh, with the empty bands raised by HSE06's shift. Tauc's line is fitted where α is 30,000 to 200,000 per cm, and no gap is given where it ends well below the cells' lowest transitions. The index is at 633 nm, from ε∞ in a finite field, with that spectrum's dispersion.", "check_against_measurements": {"summary": "Against measurements on dense films and bulk glasses of oxides and oxynitrides, this method's mean error, and its root-mean-square error in a change, were: density 1% low and 5% (45 cases); Young's modulus 18% low and 21% (29 cases); index 1% high and 3% (34 cases); dielectric constant κ 3% low and 37% (76 cases); Tauc gap 13% low and 23% (31 cases, and 1 with no value). Over amorphous materials of all sorts, they were 1% high and 2% for 50 bond lengths, and 1% high and 13% for 53 coordination numbers. No formation energy or thermal conductivity was compared.", "properties": {"density": {"bar": "met", "least_change_taken_as_resolved": "12%"}, "Young's modulus": {"bar": "missed, with an error in a change of 21% (23% among films), against a bar of 11% and 64% for predicting no change", "least_change_taken_as_resolved": "26%"}, "refractive index": {"bar": "missed, with an error in a change of 4.1% among films, against a bar of 3.5% and 19% for predicting no change", "least_change_taken_as_resolved": "7%"}, "dielectric constant κ": {"bar": "missed, with an error in a change of 37% (45% among films), against a bar of 15% and 90% for predicting no change", "least_change_taken_as_resolved": "57%"}, "Tauc gap": {"bar": "missed, with an error in a change of 23%, against a bar of 9% and 39% for predicting no change", "least_change_taken_as_resolved": "26%"}, "mean bond length": {"bar": "missed, with an error in a change of 2.7% among films, against a bar of 2% and 22% for predicting no change", "least_change_taken_as_resolved": "4%"}, "mean coordination number": {"bar": "missed, with an error in a change of 13% (15% among films), against a bar of 10% and 69% for predicting no change", "least_change_taken_as_resolved": "17%"}}}, "atoms_in_the_cell": {"Hf": 26, "N": 12, "O": 54, "Si": 10}, "density_g_per_cm3": 7.242, "youngs_modulus_gpa": 114.625, "mean_coordination": 5.278, "mean_bond_length_angstrom": 2.004, "formation_energy_ev_per_atom": -3.085, "static_dielectric_constant": 12.959, "refractive_index": 1.991, "tauc_gap_ev": 4.407, "bulk_modulus_gpa": 94.455, "shear_modulus_gpa": 44.163, "electronic_dielectric_constant": 3.832, "hse06_gap_between_levels_at_gamma_ev": 4.502, "failures": [], "structure_from_the_learned_potential": {"cubic_cell_side_angstrom": 11.108, "positions_angstrom": {"Hf": [[10.578, 3.177, 10.915], [4.192, 10.898, 6.429], [10.059, 1.897, 7.691], [5.53, 7.817, 7.306], [2.33, 1.278, 8.881], [4.005, 9.416, 9.438], [6.414, 1.092, 3.519], [2.726, 6.735, 0.262], [10.962, 8.058, 4.71], [8.385, 7.156, 6.282], [5.102, 8.86, 1.648], [10.29, 5.892, 1.743], [2.906, 7.107, 3.829], [8.336, 5.937, 9.475], [0.74, 3.144, 3.202], [1.012, 0.363, 5.612], [8.0, 10.279, 6.2], [4.122, 4.056, 2.601], [8.184, 9.313, 2.782], [6.271, 5.275, 4.989], [6.387, 6.002, 1.344], [8.361, 0.674, 10.992], [2.242, 7.276, 7.554], [3.26, 1.13, 3.443], [5.004, 0.959, 0.636], [10.282, 4.777, 5.288]], "N": [[4.905, 2.035, 2.396], [4.139, 6.341, 7.402], [5.813, 5.104, 3.064], [10.145, 4.914, 9.812], [1.942, 10.511, 9.922], [1.133, 4.262, 4.863], [2.397, 2.926, 2.049], [3.471, 2.251, 10.554], [0.068, 4.216, 1.483], [8.585, 8.809, 7.543], [6.923, 7.952, 1.947], [2.85, 0.4, 1.364]], "O": [[10.102, 4.07, 7.276], [7.31, 6.31, 7.81], [8.642, 10.73, 1.521], [2.815, 5.916, 2.208], [7.484, 2.732, 3.291], [2.867, 8.852, 0.856], [4.681, 4.091, 8.994], [10.331, 6.673, 6.143], [5.887, 10.71, 2.222], [4.719, 7.055, 0.637], [9.111, 2.504, 1.165], [10.031, 8.389, 2.465], [3.763, 8.988, 7.25], [0.61, 7.235, 0.846], [2.547, 1.091, 6.884], [8.785, 8.499, 4.773], [2.774, 7.727, 9.554], [0.72, 3.062, 8.817], [9.502, 1.821, 9.729], [0.397, 0.385, 8.089], [9.833, 3.451, 3.688], [4.922, 10.154, 11.062], [7.736, 10.773, 4.221], [4.121, 0.195, 8.525], [8.722, 7.733, 10.089], [1.059, 5.733, 8.015], [1.735, 7.443, 5.506], [10.947, 9.94, 5.292], [6.064, 9.927, 6.514], [3.644, 5.365, 4.697], [8.447, 4.979, 1.984], [7.905, 10.308, 9.776], [10.601, 6.148, 3.663], [0.915, 1.754, 11.068], [4.802, 4.32, 0.649], [1.172, 1.231, 3.765], [2.857, 10.707, 4.855], [2.66, 4.959, 10.475], [3.033, 3.942, 6.92], [3.417, 2.934, 4.451], [5.579, 4.172, 6.475], [1.061, 8.953, 7.784], [1.298, 8.316, 3.154], [8.246, 5.229, 5.257], [10.907, 1.881, 5.935], [6.411, 7.197, 5.5], [6.671, 1.575, 11.005], [10.349, 9.649, 9.602], [0.566, 9.984, 1.124], [4.272, 8.371, 3.397], [7.151, 5.291, 10.772], [5.066, 0.897, 4.932], [8.53, 0.843, 7.063], [5.646, 8.401, 9.136]], "Si": [[4.413, 4.68, 7.494], [3.932, 3.942, 10.424], [2.068, 10.252, 0.536], [2.325, 1.934, 0.732], [2.73, 4.121, 5.339], [8.822, 9.111, 9.212], [8.681, 3.408, 2.482], [0.402, 8.554, 1.807], [0.614, 10.014, 8.877], [0.074, 4.574, 8.486]]}}, "structure_relaxed_by_dft": {"cubic_cell_side_angstrom": 11.093, "positions_angstrom": {"Hf": [[10.577, 3.19, 10.91], [4.168, 10.881, 6.437], [10.035, 1.912, 7.692], [5.579, 7.841, 7.303], [2.302, 1.312, 8.863], [3.996, 9.408, 9.417], [6.394, 1.078, 3.521], [2.712, 6.728, 0.268], [10.963, 8.036, 4.717], [8.373, 7.142, 6.238], [5.095, 8.838, 1.637], [10.24, 5.912, 1.739], [2.901, 7.075, 3.832], [8.334, 5.908, 9.432], [0.756, 3.146, 3.214], [0.981, 0.367, 5.604], [7.998, 10.269, 6.195], [4.124, 4.039, 2.614], [8.172, 9.291, 2.79], [6.21, 5.296, 4.997], [6.373, 5.97, 1.324], [8.371, 0.689, 10.99], [2.266, 7.274, 7.54], [3.247, 1.092, 3.45], [5.003, 0.958, 0.619], [10.24, 4.759, 5.284]], "N": [[4.892, 2.013, 2.4], [4.169, 6.35, 7.348], [5.811, 5.097, 3.057], [10.159, 4.911, 9.801], [1.932, 10.495, 9.904], [1.139, 4.304, 4.861], [2.389, 2.93, 2.036], [3.49, 2.262, 10.531], [0.054, 4.236, 1.497], [8.552, 8.78, 7.532], [6.92, 7.926, 1.936], [2.845, 0.408, 1.348]], "O": [[10.079, 4.078, 7.281], [7.286, 6.324, 7.787], [8.625, 10.725, 1.544], [2.816, 5.904, 2.207], [7.478, 2.706, 3.295], [2.857, 8.84, 0.853], [4.722, 4.126, 8.996], [10.317, 6.649, 6.139], [5.852, 10.683, 2.229], [4.708, 7.041, 0.629], [9.116, 2.488, 1.17], [9.998, 8.36, 2.433], [3.768, 8.971, 7.251], [0.614, 7.223, 0.836], [2.51, 1.096, 6.871], [8.781, 8.484, 4.762], [2.772, 7.711, 9.535], [0.748, 3.064, 8.78], [9.51, 1.82, 9.72], [0.381, 0.394, 8.087], [9.828, 3.437, 3.682], [4.902, 10.14, 11.047], [7.706, 10.744, 4.228], [4.096, 0.21, 8.517], [8.696, 7.7, 10.079], [1.079, 5.734, 7.983], [1.74, 7.434, 5.502], [10.886, 9.93, 5.294], [6.053, 9.933, 6.53], [3.688, 5.33, 4.692], [8.416, 4.96, 1.98], [7.911, 10.3, 9.779], [10.55, 6.15, 3.666], [0.941, 1.773, 11.002], [4.809, 4.323, 0.663], [1.168, 1.218, 3.76], [2.823, 10.674, 4.876], [2.667, 4.952, 10.459], [3.057, 3.927, 6.928], [3.364, 2.909, 4.435], [5.603, 4.132, 6.485], [1.086, 8.964, 7.74], [1.29, 8.283, 3.149], [8.208, 5.215, 5.251], [10.878, 1.905, 5.924], [6.411, 7.221, 5.47], [6.676, 1.586, 10.998], [10.342, 9.593, 9.575], [0.557, 9.982, 1.131], [4.252, 8.347, 3.383], [7.172, 5.26, 10.738], [5.024, 0.875, 4.92], [8.519, 0.845, 7.057], [5.642, 8.387, 9.15]], "Si": [[4.44, 4.683, 7.486], [3.951, 3.946, 10.411], [2.058, 10.245, 0.53], [2.332, 1.947, 0.717], [2.727, 4.111, 5.349], [8.799, 9.082, 9.203], [8.67, 3.394, 2.483], [0.395, 8.54, 1.799], [0.616, 10.001, 8.856], [0.095, 4.579, 8.473]]}}, "run_times": ["melt and quench on the learned potential PET-MAD-S 1.6 (with VASP's single points, to correct its pressure), 6 runs (102 atoms): 6,041 to 6,785 s each on 4 vCPUs (AMD EPYC).", "r²SCAN+rVV10 relaxation in VASP, 6 runs (102 atoms): 452 to 804 s each on 16 vCPUs (AMD EPYC, Intel Xeon).", "r²SCAN response to a field in VASP, 4 runs (102 atoms): 823 to 1,885 s each on 16 vCPUs (AMD EPYC, Intel Xeon).", "r²SCAN+rVV10 force constants in VASP, 4 runs (102 atoms): 500 to 725 s each on 16 vCPUs (AMD EPYC, Intel Xeon).", "r²SCAN+rVV10 elastic constants in VASP, 6 runs (102 atoms): 852 to 1,922 s each on 16 vCPUs (AMD EPYC).", "HSE06 levels in VASP, 4 runs (102 atoms): 266 to 299 s each on 16 vCPUs (AMD EPYC).", "r²SCAN optical spectrum in VASP, 4 runs (102 atoms): 522 to 817 s each on 16 vCPUs (AMD EPYC)."]}